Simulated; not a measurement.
{"formula": "ZrIrSn", "space_group": "P-62c", "property": "relaxed structure and ground state", "method": {"name": "vdW-DF3-opt2", "program": "VASP 6.6.1", "in_general": "The crystal is relaxed with density functional theory in VASP, a plane-wave PAW code, using vdW-DF3-opt2, a nonlocal van der Waals functional, with spin. DFT starts from a learned potential's guess (PET-MAD or PET-OMat) where that lies near the starting structure, and from the starting structure too where the guess goes far. A few collinear magnetic orders are tried wherever a moment survives, and the relaxation keeps the starting symmetry unless such an order lowers it. All this is at 0 K, for perfectly ordered crystals, without zero-point energy, spin–orbit coupling or a Hubbard U. VASP gives the energies, forces and stresses, and our own optimiser moves the atoms and the cell, with the stress corrected for the finite cutoff."}, "values": {"volume_Å3_per_atom": 19.09, "density_g_per_cm3": 11.66, "formation_energy_eV_per_atom": -0.762, "band_gap_eV": 0.0, "magnetic_order": "none"}, "structure": {"cell": {"a": 7.352, "c": 7.341}, "sites": [["Zr", "6h", 0.0203, 0.4052, 0.25], ["Ir", "2b", 0, 0, 0.25], ["Ir", "4f", "1/3", "2/3", 0.5381], ["Sn", "6g", 0.729, 0, 0]], "relaxed_in": "vdW-DF3-opt2", "starting_structure": "a calculated one from the Materials Project", "before_relaxation": {"space_group": "P-62c", "cell": {"a": 7.352, "c": 7.406}, "sites": [["Zr", "6h", 0.0189, 0.4045, 0.25], ["Ir", "2b", 0, 0, 0.25], ["Ir", "4f", "1/3", "2/3", 0.5385], ["Sn", "6g", 0.7296, 0, 0]]}}, "notes_on_the_results": {"notes": ["Relaxed ZrIrSn: space group P-62c, 18 atoms in the primitive cell, 19.09 Å³ per atom, 11.66 g/cm³", "Neighbours: Zr has 5 Ir (2 at 2.84, 1 at 2.91 and 2 at 3.01 Å), 6 Sn (2 at 3.07, 2 at 3.09 and 2 at 3.23 Å) and 4 Zr (2 at 3.68 and 2 at 3.70 Å). Ir1 has 6 Sn at 2.71 Å and 3 Zr at 2.91 Å. Ir2 has 3 Sn at 2.72 Å, 6 Zr (3 at 2.84 and 3 at 3.01 Å) and 1 Ir at 3.11 Å. Sn has 4 Ir (2 at 2.71 and 2 at 2.72 Å) and 6 Zr (2 at 3.07, 2 at 3.09 and 2 at 3.23 Å). The shortest Sn–Sn distance is 3.45 Å.", "Formation energy: −0.762 eV per atom, from hcp Zr (space group P6_3/mmc), fcc Ir (space group Fm-3m) and white Sn (space group I4_1/amd; vdW-DF3-opt2 puts this form 13 meV per atom lower than grey Sn).", "Magnetism: no moments. No lower state came from starting with parallel spins.", "Band gap (vdW-DF3-opt2): none, so it is a metal. The density of states at the Fermi level, averaged over about 0.1 eV, is 0.46 per eV per atom."]}, "run_times": {"this_calculation": ["The learned potential PET-MAD, first guess at the structure, which DFT may not use (18 atoms): 11 s on 4 vCPUs (AMD EPYC).", "VASP, vdW-DF3-opt2 single point, 4 runs (18 atoms): from 1.7 min (5×5×5 k-mesh, light settings) to 3.7 min (6×6×6 k-mesh) on 32 vCPUs, summing to 10 min.", "The learned potential PET-OMat, finite-difference Hessian to precondition DFT's relaxation (18 atoms): 14 s on 4 vCPUs (AMD EPYC).", "VASP, vdW-DF3-opt2 relaxation (18 atoms, 4×4×4 k-mesh, 4 steps): 5.0 min on 32 vCPUs (Intel Xeon).", "VASP, vdW-DF3-opt2 single point with band energies (18 atoms, 162 k-points, bands at 56 k-points): 8.0 min on 32 vCPUs (AMD EPYC).", "Together these used 12 vCPU-hours."]}}